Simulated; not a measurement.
{"formula": "Zn4SeS3", "space_group": "P-43m", "property": "point defect", "of": {"defect": "S vacancy"}, "method": {"name": "DD-RSH-CAM supercell at one k-point, with the atoms relaxed from where r²SCAN left them after a search in PBEsol, and corrected for its size, with r²SCAN's changes of energy in a larger supercell of 96 atoms", "program": "VASP 6.6.1, with our DFT code for the band gap and the permittivities, and pydefect 0.10.1 for the correction", "known_error": "Seven anion vacancies' levels were 0.2 eV from measured ones on average; those tests had no larger supercell and no relaxation in the hybrid."}, "notes": ["The remaining notes are on the crystal's structure and ground state.", "The gap in r²SCAN is typically 20 to 30% too narrow, by our tests."], "values": {"host_band_gap_eV": 3.74, "stable_charges": [2, 0, -1, -2], "transition_levels": [{"charges": "+2/0", "above_valence_band_eV": 1.95, "below_conduction_band_eV": 1.8}, {"charges": "0/-1", "above_valence_band_eV": 2.99, "below_conduction_band_eV": 0.75}, {"charges": "-1/-2", "above_valence_band_eV": 3.29, "below_conduction_band_eV": 0.46}]}, "structure": {"cell": {"a": 5.459}, "sites": [["Zn", "4e", 0.2563, 0.2563, 0.2563], ["Se", "1a", 0, 0, 0], ["S", "3c", 0, 0.5, 0.5]], "relaxed_in": "r²SCAN", "starting_structure": "an ordered model of a disordered alloy, made by putting other elements into a structure from the Materials Project or the Crystallography Open Database and relaxing it with the learned potential PET-OMat"}, "ground_state": {"method": "r²SCAN", "program": "our DFT code", "energy_above_hull_meV_per_atom": 8, "magnetic_order": "none"}, "notes_on_the_results": {"notes": ["Charges from +2 to −4 were calculated, in a supercell of 48 atoms whose images lie 9.5 Å apart. There, at one mean-value k-point, away from Γ, VASP relaxed 19 defect structures with PBEsol, and then, with r²SCAN, the best at each charge that the defect held. A relaxation stops, often at its first step in the second functional, once it is predicted to gain under 4 meV more in the first or 8 meV in the second, and that gain is counted. One that runs out of steps may have up to 50 meV left. The size correction (after Kumagai and Oba) uses a static permittivity of 8.8.", "VASP then relaxed the perfect cell and seven of the defect's structures in DD-RSH-CAM, on the same lattice. The perfect cell's atoms moved by up to 0.03 Å, which gained 0.01 eV, and the defect's structures were given the same moves beforehand. The valence-band top is the perfect cell's highest level, moved by r²SCAN's step from its k-point to the true top. The gap of 3.74 eV is DD-RSH-CAM's by our DFT code on r²SCAN's structure, plus the 0.05 eV by which relaxing widened it at the cell's k-point. DD-RSH-CAM's share of exact exchange falls from 100% at short range to 18% at long range, which is the inverse of the crystal's electronic permittivity, and is half way between at 0.4 Å.", "With r²SCAN, VASP also relaxed the states that are stable or nearly so in a larger supercell, of 96 atoms whose images lie 13.4 Å apart, and corrected them likewise. That changed their energies by −0.02 eV at +2, −0.03 eV at +1, −0.06 eV at 0, −0.03 eV at −1 and +0.05 eV at −2. DD-RSH-CAM wasn't run in that cell, and its energies at those charges are given the same changes.", "As the Fermi level rises through the gap, the defect's charge goes from +2 to 0, then −1, then −2. (+2/0) lies 1.95 eV above the valence-band top and 1.80 eV below the conduction-band bottom. It takes more than one electron at once (negative U), and there the charge +1 lies 0.36 eV higher. (0/−1) lies 2.99 eV above the valence-band top and 0.75 eV below the conduction-band bottom. (−1/−2) lies 3.29 eV above the valence-band top and 0.46 eV below the conduction-band bottom.", "Counting from the valence-band top, the study from r²SCAN's energies, in HSE06's gap of 3.0 eV, has (+2/0) at 1.56 eV; (0/−1) at 2.53 eV; (−1/−2) at 2.55 eV. That puts (+2/0) 1.47 eV, (0/−1) 0.50 eV and (−1/−2) 0.48 eV below HSE06's conduction-band bottom.", "At a charge of +2, its 4 nearest Zn (at first 2.35 Å away) move about 0.55 Å outwards. At a charge of 0, its 4 nearest Zn (at first 2.35 Å away) move by up to 0.2 Å outwards and 0.5 Å inwards. At a charge of −1, with one unpaired electron and 61% of the atoms' spin on four Zn, its 4 nearest Zn (at first 2.35 Å away) move about 0.45 Å inwards. At a charge of −2, its 4 nearest Zn (at first 2.35 Å away) move about 0.45 Å inwards.", "The defect's own relaxation in DD-RSH-CAM gained 0.04 eV at +2, 0.04 eV at +1, 0.09 eV at 0, 0.02 eV at −1, 0.05 eV at −2, 0.05 eV at −3 and 0.07 eV at −4.", "The following capture's numbers are only for information, and aren't settled, since one of its two states isn't counted as stable. At a charge of +1 the defect can capture an electron from the conduction-band bottom, which frees 2.16 eV. The atoms then move, by 6.2 amu^½ Å in mass-weighted distance, and give 1.08 eV to phonons, so the emission peaks at 1.08 eV. Of that relaxation, 0.12 eV is the correction for the cell's size, mostly for the ions' polarisation beyond it. The motion and its forces are only those within the cell. By the forces that set off that motion, the phonons' mean energy is 18 meV, and so the Huang–Rhys factor is 61. That makes the band 0.32 eV wide at half its height in the cold, and 0.57 eV at 300 K. The two states' parabolas cross 0.27 eV up, which is the classical barrier to capture without light. Any error in DD-RSH-CAM's gap passes into these energies. This capture is at the level (+1/0), 1.59 eV above the valence-band top and 2.16 eV below the conduction-band bottom. That isn't among the levels above, since the state at a charge of +1 misses being stable by 0.36 eV where it comes nearest. In that state, with one unpaired electron and 49% of the atoms' spin on two Zn, its 4 nearest Zn (at first 2.35 Å away) move by up to 0.5 Å outwards and 0.1 Å inwards."]}, "run_times": {"this_property": ["Our DFT code, r²SCAN DFPT permittivity and Born charges with their ground state (8 atoms, 5×5×5 k-mesh, 5×5×5 k-mesh for the density and further k-points of its own for the field's response): 14 s on 4 vCPUs (AMD EPYC).", "Our DFT code, RPA@r²SCAN dielectric matrix at one q-point with its ground state (8 atoms, 4 k-points, 679 empty bands, 150 eV screening cutoff): 8 s on 16 vCPUs (AMD EPYC).", "Our DFT code, DD-RSH-CAM single point (8 atoms, 54 k-points): 15 s on 16 vCPUs (AMD EPYC).", "Our DFT code, DD-RSH-CAM's screened stand-in single point with band energies (8 atoms, 54 k-points, bands at 1 k-point): 21 s on 16 vCPUs (AMD EPYC).", "Our DFT code, r²SCAN single point (8 atoms, 54 k-points): 4 s on 4 vCPUs (AMD EPYC).", "Our DFT code, HSE06 single point with band energies (8 atoms, 54 k-points, bands at 1 k-point): 17 s on 16 vCPUs (AMD EPYC).", "Our DFT code, r²SCAN single point with band energies (8 atoms, 108 k-points, bands at 4 k-points): 7 s on 4 vCPUs (AMD EPYC).", "Our DFT code, r²SCAN DFPT Γ-point phonons, permittivity and Born charges with their ground state (8 atoms, 5×5×5 k-mesh, 5×5×5 k-mesh for the density and further k-points of its own for the field's response): 19 s on 16 vCPUs (AMD EPYC).", "pydefect, finite-size charge corrections, 33 runs: 2 to 3 s each on 4 vCPUs, summing to 76 s.", "Its runs, timed or not, include those on the perfect crystal, and the semilocal search for the defect's structures."]}}